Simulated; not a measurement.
{"title": "Diffusion of Y through TiAl₃, by Al vacancies", "series": ["Guests in TiAl₃, on the Al site", "Y in intermetallic compounds, on a host atom's site"], "method": "Plane-wave PAW DFT in our DFT code, in a neutral periodic cell of the ideal crystal, of fixed size, at 0 K, with no zero-point energy or spin–orbit coupling. The learned potential PET-MAD-S 1.6 proposed starting structures, and gives none of the values. r²SCAN relaxed them with quicker settings: a 2×2×2 k-mesh, a smearing of 0.2 eV, coarser grids, larger cores for a host's late metals, and plane waves that fade out around 390 eV. r²SCAN's energies are single points at those structures, on a 6×6×5 mesh (interpolated from a coarser one) with that cutoff at 390 eV and a search for lower electronic and magnetic states, and are extrapolated from a smearing of 0.1 eV to none. PBEsol, RPBE and optB86b-vdW gave single points on the coarse mesh, with spin only where r²SCAN has moments and with those structures stretched to each one's own lattice, and take r²SCAN's correction for the mesh.", "search": "The potential found 14 forms and tried 45 paths between them. r²SCAN then made 14 relaxations, screened the saddles that could matter by single points, and made 7 climbing-image elastic bands, from bent starts. No saddle's vibrations were calculated. The search allows one vacancy, within 5.2 Å of the guest, and at most one host atom on a wrong site, so it leaves out clusters of vacancies. This is diffusion through the perfect lattice, while in a real film grain boundaries are often much faster.", "definitions": "The migration barrier is the highest saddle of the lowest path found on which the guest can travel without end, over the defect's lowest form. The pair has to travel as a whole, so the vacancy must also get round the guest, or leave it and come back. A binding energy is positive where the two attract. The activation energies are the highest saddle over the lone guest on its site, with and without the cost of making the vacancy, and hold at low temperature while few guests are paired. But where a vacancy costs less than the binding energy, most guests on these sites are paired in equilibrium, so the one with equilibrium vacancies counts from the pair, and equals the migration barrier. Clusters aren't allowed for. A guest that prefers another sort of site has to pay that difference too. A removed host atom goes to a reservoir at either of two limits. Each is where the host meets that pure element (hexagonal close-packed Ti; face-centred cubic Al) or, if that comes first, where the other element's vacancies cost nothing. Each method has its own limits, which are named as in r²SCAN. These are outer bounds, which ignore antisites, the host's other compounds and any that the guest would form. A relaxation volume is by how much the defect would swell the crystal at a fixed shape (which the bulk modulus also assumes), and directions are on the conventional cell's three axes.", "known_errors": "Against measurements, the main method's activation energies with equilibrium vacancies, taken at a pure element's chemical potential or midway between the two and not at these records' narrower limits, were 51% off on average (2.25 eV, and at worst 101% too high, for Mo in MoSi₂) for 10 cases in TiC, ZrC, NbC, NiAl, MoSi₂, TiSi₂, CoSi₂ and TiN, and 9 were too high. That misses our mark for the values. The other functionals erred alike. The cell's size and the search's limits explain a part. The rest, which wasn't tested, is probably that real samples are off stoichiometry, and diffuse by clusters of defects or along boundaries. So diffusion in a real film may be many decades faster. The barrier wasn't checked apart from the other terms. In tests, a final mesh 1.6 times as dense moved 9 barriers by 0.01 eV on average (0.4% of their size, and 0.03 eV at most), and 21 vacancies' formation energies by 0.03 eV on average (1.4% of their size, and 0.13 eV at most). Cells of twice the size moved 14 barriers by 0.09 eV on average (3.0% of their size, and 0.39 eV at most), and 12 vacancies' formation energies by 0.07 eV on average (2.3% of their size, and 0.29 eV at most). VASP in our DFT code's place moved 7 barriers by 0.01 eV on average (0.3% of their size, and 0.02 eV at most), and 4 vacancies' formation energies by 0.01 eV on average (0.3% of their size, and 0.02 eV at most). The search can miss a lower path or form. Of 53 routes that a test searched again, twice as hard and with other potentials, 4 ended with a saddle or a resting form over 0.1 eV lower, and 2 with one that much higher, by up to 23% of the barrier. Binding energies are less sure in proportion. The denser mesh moved 7 of them by 0.03 eV on average (9% of their size, and 0.06 eV at most), and the larger cells moved 10 by 0.04 eV (10%, and 0.14 eV at most).", "host": {"name": "TiAl₃", "structure": "TiAl₃ type", "space_group": "I4/mmm (139)", "r²SCAN lattice constants, Å": [3.825, 3.825, 8.56], "r²SCAN bulk modulus, GPa": 115, "supercell": "108 sites, at least 11.48 Å from their images", "formation energy, eV per atom": {"r²SCAN": -0.44, "PBEsol": -0.4, "RPBE": -0.39, "optB86b-vdW": -0.4}, "r²SCAN mean Bader charges, e": {"Ti": 0.9, "Al": -0.3}, "r²SCAN chemical potentials, in eV from the pure elements'": {"Ti-rich": {"Ti": 0.0, "Al": -0.58}, "Al-rich": {"Ti": -1.74, "Al": 0.0}}}, "values": {"migration barrier, eV": {"r²SCAN": 1.68, "PBEsol": 1.54, "RPBE": 1.47, "optB86b-vdW": 1.48}, "vacancy's formation energy, eV": {"against pure Al": {"r²SCAN": 2.55, "PBEsol": 2.56, "RPBE": 2.28, "optB86b-vdW": 2.44}, "Ti-rich": {"r²SCAN": 1.97, "PBEsol": 2.02, "RPBE": 1.76, "optB86b-vdW": 1.9}, "Al-rich": {"r²SCAN": 2.55, "PBEsol": 2.56, "RPBE": 2.28, "optB86b-vdW": 2.44}}, "activation energy with equilibrium vacancies, eV": {"Ti-rich": {"r²SCAN": 3.11, "PBEsol": 2.97, "RPBE": 2.76, "optB86b-vdW": 2.82}, "Al-rich": {"r²SCAN": 3.69, "PBEsol": 3.51, "RPBE": 3.27, "optB86b-vdW": 3.36}}, "binding energy of the lowest pair, eV": {"r²SCAN": 0.54, "PBEsol": 0.59, "RPBE": 0.48, "optB86b-vdW": 0.56}, "activation energy at a fixed concentration of vacancies, eV": {"r²SCAN": 1.14, "PBEsol": 0.96, "RPBE": 0.99, "optB86b-vdW": 0.92}, "the path's highest hop that moves the guest": {"in which": "an atom of Al moves 2.6 Å and the guest moves 1.33 Å", "its top over the lowest pair, eV": {"r²SCAN": 1.68, "PBEsol": 1.54, "RPBE": 1.47, "optB86b-vdW": 1.48}}, "directions": "That barrier is for travel within the (0 0 1) plane or any equivalent. A vacancy that goes further than 5.2 Å from the guest wasn't tried, and might open more directions at that barrier.", "migration barrier in all three dimensions (an upper bound), eV": {"r²SCAN": 2.37, "PBEsol": 2.19, "RPBE": 2.07, "optB86b-vdW": 2.09}, "agreement": "r²SCAN, PBEsol, RPBE and optB86b-vdW put the migration barrier from 1.47 to 1.68 eV, a spread of 12% of r²SCAN's value."}, "rates": {"about": "Each is log₁₀ of a rate in s⁻¹, as ν exp(−E/kT) with that functional's energy. ν is 4.9 THz, the frequency in a sine-shaped well of the limiting hop's r²SCAN height, length and mass. That leaves out the entropy and the number of equivalent hops, which can add two or more decades, and an error of 0.1 eV is 0.75 decades at 400 °C.", "one pair's passages over the highest saddle": {"100 °C": {"r²SCAN": -10.0, "PBEsol": -8.2, "RPBE": -7.2, "optB86b-vdW": -7.3}, "400 °C": {"r²SCAN": 0.1, "PBEsol": 1.1, "RPBE": 1.7, "optB86b-vdW": 1.6}, "800 °C": {"r²SCAN": 4.8, "PBEsol": 5.4, "RPBE": 5.8, "optB86b-vdW": 5.8}}}, "the lowest form, in r²SCAN": {"form": "The guest lies off the sites, 1.3 Å from the nearest. Empty sites: Al (1.3 Å from the guest), Al (1.4 Å from the guest).", "guest's nearest atoms' distances, Å": {"Ti": [2.7, 2.7], "Al": [2.86, 2.86, 3.02, 3.02, 3.05, 3.05]}, "guest's Bader charge, e": 1.14, "guest's Bader volume, Å³": 16.9, "guest's moment, μB": 0.19, "relaxation volume, Å³": 8.0, "atoms around the guest (x y z from it, Å)": "Ti 1.06 -0.97 2.28; Ti -0.97 1.06 -2.28; Al -0.92 1.01 2.51; Al 1.01 -0.92 -2.51; Al -2.85 1.00 -0.03; Al 1.00 -2.85 0.03; Al -0.91 2.92 -0.03; Al 2.92 -0.91 0.03"}, "the highest saddle, in r²SCAN": {"on a hop in which": "an atom of Al moves 2.6 Å and the guest moves 1.33 Å", "guest's nearest atoms' distances, Å": {"Al": [2.81, 2.86, 2.9, 2.94, 2.97, 3.0, 3.03, 3.06, 3.43], "Ti": [2.81, 2.92, 2.97, 3.09]}, "guest's moment, μB": 0.1, "relaxation volume, Å³": 14.2, "atoms around the guest (x y z from it, Å)": "Al 2.16 1.80 -0.04; Ti 0.08 1.70 -2.24; Al -2.55 1.31 0.02; Al -1.99 -2.11 0.00; Ti -1.89 -0.25 2.22; Al 0.07 1.70 2.40; Al 2.00 -2.19 -0.02; Ti 2.03 -0.23 2.17; Al -1.93 -0.23 -2.29; Al 2.01 -0.25 -2.25; Al 0.06 -2.18 2.15; Ti 0.04 -2.17 -2.19; Al -0.01 3.43 -0.02"}, "path": {"about": "Energies here are r²SCAN's with the quicker settings, over form A, which is the lowest with the final ones. These hops can be repeated without end, and each round advances the guest by 1.91 Å along [1 0 0] on average.", "forms": {"A": {"energy, eV": 0.0, "form": "The guest lies off the sites, 1.3 Å from the nearest. Empty sites: Al (1.3 Å from the guest), Al (1.4 Å from the guest)."}, "B": {"energy, eV": 1.59, "form": "The guest is on a site of Al, 0.05 Å from its centre. Empty site: Al (3.9 Å from the guest)."}}, "hops": [{"from": "A", "to": "B", "in which": "an atom of Al moves 2.6 Å and the guest moves 1.33 Å", "top, eV": 1.69}, {"from": "B", "to": "A", "in which": "an atom of Al moves 2.6 Å and the guest moves 1.33 Å", "top, eV": 1.69}]}, "run_times": ["r²SCAN relaxation of the perfect supercell, in our DFT code (108 atoms): 36 s on 16 vCPUs (AMD EPYC).", "r²SCAN single points at the full cutoff, on the fine mesh with a search for lower electronic states, and on the coarse mesh, in our DFT code, 2 runs (107 to 108 atoms): 503 to 811 s each on 16 vCPUs (AMD EPYC).", "single points in PBEsol, RPBE, optB86b-vdW, in our DFT code, 2 runs (107 to 108 atoms): 55 to 72 s each on 8 vCPUs (AMD EPYC).", "relaxations of a reference crystal or molecule in each functional, in our DFT code, 8 runs (1 to 4 atoms): 5 to 43 s each on 8 vCPUs (AMD EPYC, Intel Xeon).", "a search for forms and paths with the learned potential PET-MAD-S 1.6, which only proposes structures (107 atoms): 603 s on 8 vCPUs (AMD EPYC).", "a stretch of the search for the lowest path, which is many r²SCAN relaxations and elastic bands, in our DFT code (107 atoms): 115 s on one H100.", "r²SCAN single points at the full cutoff, on the fine mesh with a search for lower electronic states, and on the coarse mesh, in our DFT code, 6 runs (107 to 108 atoms): 52 to 69 s each on one H100.", "single points in PBEsol, RPBE, optB86b-vdW, in our DFT code, 2 runs (107 to 108 atoms): 21 to 90 s each on one H100.", "a search for single sites' forms with the learned potential PET-MAD-S 1.6, which only proposes structures, 2 runs (107 to 108 atoms): 116 to 367 s each on 4 vCPUs (AMD EPYC, Intel Xeon).", "r²SCAN relaxations of one site, in our DFT code, 2 runs (107 to 108 atoms): 78 to 139 s each on 8 vCPUs (AMD EPYC)."]}